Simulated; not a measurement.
{"formula": "Ca3Sb4", "space_group": "Cmcm", "property": "electric field gradients and quadrupole couplings", "method": {"name": "r²SCAN+rVV10", "program": "dft", "known_error": "In our tests on 74 crystals, 83 quadrupole couplings of various elements lay typically 10% from the measured ones, and within 25% four times in five, though small ones can be far off."}, "notes": ["The gradients are for atoms at rest. Vzz is the tensor's principal value of largest size. A coupling is the size of eQVzz/h, for the isotope's tabulated quadrupole moment Q (Stone, IAEA, INDC(NDS)-0833, 2021). A site's number counts its element's sites in the structure's order.", "Spin–orbit coupling is left out, which can move the gradients at and beside Sb. In our tests it moved some heavy elements' by next to nothing, and Bi's in Bi₂Se₃ by over half."], "caution": "Some of these results are doubtful; see the notes after them.", "values": {"sites": {"Ca1": {"Vzz_1e21_V_per_m2": 0.47, "asymmetry": 0.43, "isotope": "43Ca", "quadrupole_coupling_size_MHz": 0.464, "highest_NQR_line_MHz": 0.098}, "Ca2": {"Vzz_1e21_V_per_m2": 1.22, "asymmetry": 0.03, "isotope": "43Ca", "quadrupole_coupling_size_MHz": 1.21, "highest_NQR_line_MHz": 0.259}, "Sb1": {"Vzz_1e21_V_per_m2": -48.7, "asymmetry": 0.79, "Vzz_axis": "at 89° to its shortest bond (to Sb)", "isotope": "121Sb", "quadrupole_coupling_size_MHz": 639, "highest_NQR_line_MHz": 175}, "Sb2": {"Vzz_1e21_V_per_m2": -18.5, "asymmetry": 0.33, "Vzz_axis": "along a", "isotope": "121Sb", "quadrupole_coupling_size_MHz": 242, "highest_NQR_line_MHz": 71.2}, "Sb3": {"Vzz_1e21_V_per_m2": 42.3, "asymmetry": 0.66, "Vzz_axis": "towards a neighbouring Sb", "isotope": "121Sb", "quadrupole_coupling_size_MHz": 555, "highest_NQR_line_MHz": 155}}}, "structure": {"cell": {"a": 4.338, "b": 11.773, "c": 16.071}, "sites": [["Ca", "4c", 0, 0.0765, 0.25], ["Ca", "8f", 0, 0.3416, 0.0964], ["Sb", "4a", 0, 0, 0], ["Sb", "4c", 0, 0.8082, 0.25], ["Sb", "8f", 0, 0.366, 0.6087]], "relaxed_in": "r²SCAN+rVV10", "starting_structure": "a calculated one from the Alexandria database"}, "ground_state": {"method": "r²SCAN+rVV10", "program": "dft", "energy_above_hull_meV_per_atom": 56, "magnetic_order": "none"}, "notes_on_the_results": {"notes": ["By Löwdin's projections, Sb1's p orbital along the axis of Vzz holds 1.52 electrons, and the two across it 0.99 each on average; Sb2's p orbital along the axis of Vzz holds 1.44 electrons, and the two across it 1.19 each on average; Sb3's p orbital along the axis of Vzz holds 0.93 electrons, and the two across it 1.40 each on average. These counts move charge from anions to cations, so they compare only between sites with like neighbours, and to about 0.03 electron. In our tests such counts followed large changes of a gradient, but not always those of about 10%.", "At Ca1 and Ca2, a coarser mesh of k-points may change the gradient by up to a quarter, or by 0.04 × 10²¹ V/m² where it is small."]}, "run_times": {"this_property": ["r²SCAN+rVV10 single point with electric field gradients, 2 runs (14 atoms): 11 s (288 k-points) and 34 s (480 k-points) on 16 vCPUs.", "r²SCAN+rVV10 single point (14 atoms, 288 k-points): 32 s on 16 vCPUs (Intel Xeon).", "Together these used 21 vCPU-minutes."]}}